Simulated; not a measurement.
{"formula": "Li2AgSn", "space_group": "F-43m", "property": "electron–phonon coupling and superconductivity", "method": {"name": "Harmonic phonons and their coupling to the electrons by linear response in PBEsol, with spin–orbit coupling, and then the isotropic Eliashberg equations, with an assumed μ* of 0.13, the conventional value (arXiv:cond-mat/9604124), which we take at the phonons' root mean square energy", "program": "dft", "known_error": "In our tests on 11 heavy superconductors it gave 0.4 to 3.4 times the measured transition temperatures, and typically 0.8 times."}, "notes": ["The mesh of phonons stands for a supercell 14 Å wide. The electrons' smearing of 0.4 eV, with which the phonons were calculated, can hide a weak charge-density wave. For the sums over the Fermi surface, the phonons and their coupling were interpolated onto a much denser mesh.", "A transition temperature of zero means that none was found down to 0.1 K.", "It's in PBEsol since we don't run r²SCAN's linear response with spin–orbit coupling."], "caution": "Some of these results are doubtful; see the notes after them.", "values": {"electron_phonon_coupling_lambda": 0.34, "lambda_by_the_element_that_moves": {"Li": 0.1, "Ag": 0.12, "Sn": 0.12}, "three_lowest_branches_share_of_lambda_percent": 45, "most_strongly_coupled_share_of_the_zone_that_gives_half_of_lambda_percent": 37, "superconducting_temperature_K": 0.0, "superconducting_temperature_at_other_mu_star_K": {"0.10": 0.17, "0.16": 0}, "superconducting_temperature_anisotropic_K": 0.0, "sommerfeld_coefficient_with_phonon_enhancement_mJ_per_K2_per_mol_of_formula_units": 3.3, "states_of_both_spins_at_fermi_level_per_eV_per_atom": 0.26, "plasma_energy_eV": 6.5, "root_mean_square_fermi_speed_1e6_m_per_s": 1.02, "coupling_weighted_logarithmic_mean_phonon_energy_meV": 13, "coupling_weighted_root_mean_square_phonon_energy_meV": 22, "lambda_times_mean_square_phonon_energy_meV2": 160, "phonon_energy_below_which_half_of_lambda_lies_meV": 14, "highest_phonon_energy_meV": 45}, "structure": {"cell": {"a": 6.543}, "sites": [["Li", "4a", 0, 0, 0], ["Li", "4c", 0.25, 0.25, 0.25], ["Ag", "4b", 0.5, 0.5, 0.5], ["Sn", "4d", 0.75, 0.75, 0.75]], "relaxed_in": "r²SCAN", "starting_structure": "a measured one from the Crystallography Open Database"}, "ground_state": {"method": "r²SCAN", "program": "dft", "energy_above_hull_meV_per_atom": 0, "magnetic_order": "none"}, "notes_on_the_results": {"notes": ["The values aren't for the structure given, but for the one to which it relaxes again in PBEsol without spin–orbit coupling, where its volume is 2.7% smaller.", "With an eighth of the points on the mesh for the Fermi surface, λ comes out within 1%. The full mesh's density of states is within 3% of the converged one. The phonons' own mesh wasn't refined. The phonons were calculated directly at none of the wavevectors that would double the primitive cell, so an instability there could be missed."]}, "run_times": {"this_property": ["PBEsol single point (4 atoms, 5×5×5 k-mesh): 4 s on 4 vCPUs (Intel Xeon).", "PBEsol relaxation, 2 runs (4 atoms): 10 s (8×8×8 k-mesh, 5 steps) and 33 s (15×15×15 k-mesh, 4 steps) on 4 vCPUs (Intel Xeon).", "PBEsol+SOC DFPT electron–phonon coupling with its ground state, Boltzmann resistivity and Eliashberg equations (4 atoms, 9×9×9 k-mesh, 3×3×3 q-mesh, 26×26×26 fine k- and q-mesh): 15 min on 60 vCPUs (Intel Xeon).", "Together these used 15 vCPU-hours."]}}